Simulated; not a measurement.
{"material": "amorphous Sc₂O₃", "defect": "Y in place of Sc", "method": "These results are calculated by density functional theory, in the hybrid HSE06 unless a key names another functional. The film is modelled by 6 periodic cells, with no surface, which were chosen from 11 for a low energy and a wide gap. First the learned potential PET-MAD-S 1.6 quenched them from the melt at about 300 K/ps, with springs to keep hot anions from pairing. r²SCAN then aged each by keeping whichever of over 100 local disturbances lowered it, and r²SCAN+rVV10 relaxed it to zero stress. Plain r²SCAN then relaxed its atoms once more. Each site is a random Sc atom of a cell. The film only relaxes about the defect, and isn't melted or annealed with it, so an impurity that was there during growth may be bonded otherwise. Our plane-wave PAW DFT code relaxed each charge at fixed volume and spin, first in r²SCAN (500 eV) from distorted starts and from the neighbouring charges' structures, and then in HSE06 (450 eV) from the best of those, at Γ. Spin–orbit coupling and zero-point motion are left out. Charged cells have Kumagai and Oba's correction, and vertical levels that of Gake et al., both in our own code, with the film's dielectric constants from perturbation theory in r²SCAN, at Γ in one to three of its cells.", "known_error": "In our tests, mostly on vacancies, H and main-group guests in oxides and nitrides, a site's thermodynamic level in HSE06 moved by 0.05 eV in VASP at the same structures (root mean square), by 0.2 in a cell four times as large, and by 0.2 with 60% more starts, which moved a mean of six sites by 0.1. Most hardly moved, and a few by 1 eV or more. Those starts moved HSE06's vertical levels by 0.4 eV, and formation energies in both HSE06 and r²SCAN by 0.2, apart from two sites in Si₃N₄. Where we compared them, HSE06's gaps of such cells lay from about 1.5 eV under measured ones (SiO₂ and AlN) to about 1 over (Nb₂O₅), so whether a level near an edge is in a real film's gap isn't settled.", "check_against_measurements": "In HSE06, eleven vertical levels in amorphous oxides were 0.9 eV from measured absorption, photoemission and detrapping energies (root mean square), which misses our bar of 0.6, though an absorption also has the attraction that these leave out. The error in a change was 1.2 eV, against 2.1 for predicting none. HSE06's thermodynamic levels in two silicate glasses failed against redox potentials in melts: under 80% of pairs were in order, and changes were worse than predicting none. A melt compensates each charge and these cells don't, and the errors follow the defect's charge, by about 1 eV for each unit.", "definitions": "A level is the Fermi level at which two relaxed charges are equal in energy, whatever barrier lies between them. A vertical level keeps the atoms of its first charge, and has no attraction between electron and hole. Each method's edges are its own highest filled and lowest empty levels of the same cell with nothing added. They can be tail states, and they and the film's own traps can lie on the miscoordinated atoms that a fast quench leaves. U is the level at which a charge gains an electron less that at which it loses one. It is given only at sites where every carrier is on or beside the defect, and the spin on the Y changes in both steps with no bond between anions made or broken, so its mean needn't be the difference of the mean levels. A carrier counts as spread if under about half of it lies in a sphere of 15 atoms' volume. So small a cell can't hold a shallow, hydrogen-like state. A state with no unpaired electron is spin-restricted. Each method has its own state of each charge, which is the lowest that it found, except that one with a spread carrier has to be 0.7 eV lower to count, and one with a carrier trapped elsewhere 0.5 eV. Charges that weren't tried can be lower, as the film itself can trap further carriers. A bond is any contact within 0.45 Å of the covalent radii's sum that no third atom bridges at over 80°. Formation energies have the Fermi level at the method's own valence edge, and exchange atoms with hcp Y and hcp Sc. They leave out what the glass itself gained, where undoing the defect shows a gain. If the Y held all the change, its formal valence would be the charge plus 3. An atom's spin or share is that in its Voronoi cell.", "charges_tried": ["+1", "0", "−1"], "site": "4 of 6", "place_angstrom": [0.25, 8.77, 2.19], "bonds_of_the_Sc_that_was_there_in_r2scan": "O at 1.97, O at 2.01, O at 2.13, O at 2.14, O at 2.29, O at 2.53 Å", "the_host_cells_atoms_by_number_of_bonds_in_r2scan": {"O": {"3": 13, "4": 43, "5": 7}, "Sc": {"5": 8, "6": 32, "7": 2}}, "structure_before_relaxing_made_from_the_r2scan_host": {"lattice_angstrom": [[11.027, -0.122, -0.189], [-0.12, 10.62, 0.17], [-0.19, 0.171, 10.776]], "positions_angstrom": {"O1": [2.89, 3.08, 10.77], "O2": [1.71, 7.63, 6.31], "O3": [9.1, 9.19, 2.52], "O4": [2.95, 7.36, 9.34], "O5": [10.65, 0.15, 7.75], "O6": [8.34, 1.77, 1.38], "O7": [5.42, 10.42, 2.35], "O8": [5.38, 1.63, 0.07], "O9": [8.6, 3.64, 9.01], "O10": [4.48, 5.34, 0.27], "O11": [9.45, 4.36, 0.92], "O12": [4.14, 10.11, 10.25], "O13": [6.62, 3.95, 1.01], "O14": [6.63, 7.41, 5.62], "O15": [5.94, 8.07, 9.3], "O16": [0.76, 5.6, 4.47], "O17": [7.19, 2.51, 3.78], "O18": [2.58, 1.16, 2.16], "O19": [5.64, 10.41, 7.6], "O20": [5.43, 2.51, 8.28], "O21": [4.78, 2.36, 5.37], "O22": [0.58, 3.05, 1.67], "O23": [3.97, 7.84, 4.57], "O24": [7.42, 6.65, 0.58], "O25": [2.36, 10.09, 7.26], "O26": [10.72, 2.45, 6.21], "O27": [9.4, 1.03, 9.89], "O28": [2.3, 2.55, 6.88], "O29": [0.96, 5.65, 10.34], "O30": [1.84, 0.39, 9.85], "O31": [2.12, 5.39, 2.17], "O32": [0.4, 8.61, 9.09], "O33": [4.26, 7.55, 1.46], "O34": [9.73, 8.74, -0.01], "O35": [9.16, 7.34, 4.22], "O36": [3.1, 5.13, 5.84], "O37": [6.96, 10.06, 10.73], "O38": [10.52, 9.24, 5.62], "O39": [3.54, 4.68, 8.58], "O40": [1.35, 8.22, 3.77], "O41": [11.09, 0.06, 1.25], "O42": [9.83, 6.76, 6.66], "O43": [10.41, 6.72, 1.72], "O44": [6.25, 4.98, 9.05], "O45": [6.51, 7.95, 2.59], "O46": [0.88, 5.03, 7.56], "O47": [1.72, 0.42, 4.64], "O48": [4.54, 7.12, 7.3], "O49": [4.6, 2.7, 2.71], "O50": [0.0, 3.03, 9.31], "O51": [5.93, 4.58, 6.08], "O52": [9.88, 0.93, 3.95], "O53": [4.34, 10.42, 4.97], "O54": [9.8, 3.81, 3.63], "O55": [8.12, 8.81, 7.96], "O56": [1.45, 8.19, 0.75], "O57": [7.37, 5.39, 3.35], "O58": [1.94, 3.0, 3.96], "O59": [8.65, 4.44, 6.41], "O60": [4.61, 5.44, 3.57], "O61": [9.11, 6.43, 9.35], "O62": [7.87, 1.87, 6.7], "O63": [7.07, 10.08, 5.03], "Sc64": [2.46, 9.35, 9.08], "Sc65": [-0.14, 10.44, 10.15], "Sc66": [5.54, 8.98, 0.95], "Sc67": [8.99, 9.73, 4.45], "Sc68": [4.95, 6.31, 5.55], "Sc69": [5.68, 6.03, 1.89], "Sc70": [2.48, 6.34, 7.51], "Sc71": [3.37, 0.88, 0.34], "Sc72": [5.64, 3.76, 4.16], "Sc73": [2.7, 3.39, 2.0], "Sc74": [1.22, 3.93, 5.71], "Sc75": [6.25, 1.68, 1.88], "Sc76": [0.05, 4.94, 2.54], "Sc77": [2.6, 6.38, 3.9], "Sc78": [10.13, 2.63, 0.06], "Sc79": [8.93, -0.09, 0.85], "Sc80": [6.15, 0.87, 5.85], "Sc81": [5.58, 9.08, 4.0], "Sc82": [7.86, 8.22, 9.87], "Sc83": [9.63, 1.86, 7.99], "Sc84": [1.66, 4.04, 9.36], "Sc85": [8.2, 3.71, 2.39], "Sc86": [0.03, 7.37, 5.23], "Sc87": [7.08, 3.67, 7.59], "Sc88": [2.77, 6.6, 0.54], "Sc89": [10.04, 8.7, 7.46], "Sc90": [6.23, 8.53, 7.34], "Sc91": [-0.27, 7.25, 10.59], "Sc92": [9.09, 2.5, 4.99], "Sc93": [2.58, 9.24, 5.36], "Sc94": [3.46, 1.41, 4.06], "Sc95": [4.05, 3.46, 6.97], "Sc96": [4.89, 3.71, 10.18], "Sc97": [5.78, 0.57, 9.27], "Sc98": [9.92, 5.15, 7.85], "Sc99": [8.43, 7.24, 2.36], "Sc100": [8.11, 6.07, 5.29], "Sc101": [7.8, 5.11, 10.37], "Sc102": [4.82, 6.47, 9.22], "Sc103": [1.11, 0.87, 6.58], "Sc104": [0.62, 1.41, 3.02], "Y105": [0.25, 8.77, 2.19]}}, "gap_in_hse06_ev": 5.51, "gap_in_r2scan_ev": 4.25, "levels": [{"charges": "+1/0", "above_valence_edge_in_hse06_ev": 0.63, "below_conduction_edge_in_hse06_ev": 4.89, "above_valence_edge_in_r2scan_ev": -0.03, "notes_on_hse06": ["Here the spin changes on the atoms beside the Y, and hardly on the Y itself."]}, {"charges": "0/−1", "above_valence_edge_in_hse06_ev": 4.99, "below_conduction_edge_in_hse06_ev": 0.52, "above_valence_edge_in_r2scan_ev": 4.09, "notes_on_hse06": ["Here a carrier lies mainly on the film's atoms beyond the defect's first neighbours at charge −1, in a trap that the film has anyway or that the defect made."]}], "vertical_levels": [{"from_charge": "+1", "to_charge": "0", "above_valence_edge_in_hse06_ev": 2.24, "below_conduction_edge_in_hse06_ev": 3.28}], "states_in_hse06": [{"charge": "+1", "unpaired_electrons": 1, "carriers": "on or beside the defect", "lowest_of_the_charges_tried_at_fermi_levels": "below 0.63 eV", "formation_energy_in_r2scan_ev": -0.08, "correction_included_in_hse06_ev": 0.19, "bonds_of_the_added_Y": "O at 2.15, O at 2.27, O at 2.28, O at 2.29, O at 2.31, O at 2.44 Å", "atoms_with_most_spin": [{"atom": "O56", "spin": 0.64, "from_the_added_atom_angstrom": 2.3, "bonds": "Sc at 2.17, Sc at 2.25, Y at 2.28, Sc at 2.57 Å"}, {"atom": "O32", "spin": 0.3, "from_the_added_atom_angstrom": 3.8, "bonds": "Sc at 2.13, Sc at 2.15, Sc at 2.17, Sc at 2.20 Å"}], "other_minima": [{"uncorrected_energy_over_this_in_hse06_ev": -0.27, "unpaired_electrons": 1, "carriers": "some trapped elsewhere in the film"}, {"uncorrected_energy_over_this_in_hse06_ev": -0.16, "unpaired_electrons": 1, "carriers": "some trapped elsewhere in the film"}, {"uncorrected_energy_over_this_in_hse06_ev": 0.07, "unpaired_electrons": 1}], "unpaired_electrons_tried_in_either_method": [1], "starts": {"HSE06": 5, "r²SCAN": 12}, "largest_force_ev_per_angstrom": 0.045, "relaxed_positions_of_atoms_that_moved_over_0.15_angstrom": {"O2": [1.59, 7.74, 6.49], "O9": [8.7, 3.72, 8.81], "O10": [4.62, 5.47, 0.21], "O11": [9.48, 4.21, 0.87], "O15": [6.05, 7.99, 9.16], "O16": [0.94, 5.65, 4.37], "O22": [0.62, 3.1, 1.84], "O27": [9.17, 1.01, 9.81], "O28": [2.25, 2.67, 7.22], "O29": [0.98, 5.64, 10.14], "O31": [2.11, 5.37, 1.99], "O33": [3.87, 7.53, 1.69], "O35": [9.34, 7.09, 4.01], "O36": [3.14, 5.07, 6.01], "O37": [6.81, 9.94, 10.79], "O38": [10.4, 9.19, 5.5], "O41": [10.88, 0.38, 1.16], "O45": [6.39, 7.89, 2.5], "O50": [0.07, 2.75, 9.49], "O56": [1.51, 8.22, 0.46], "O59": [8.59, 4.47, 6.27], "Sc65": [-0.24, 10.56, 10.06], "Sc66": [5.34, 8.96, 1.05], "Sc67": [8.95, 9.95, 4.46], "Sc74": [1.34, 4.07, 5.68], "Sc77": [2.81, 6.75, 3.36], "Sc78": [10.26, 2.41, 0.24], "Sc79": [8.77, -0.1, 0.79], "Sc84": [1.66, 3.87, 9.18], "Sc88": [2.82, 6.4, 0.31], "Sc92": [9.1, 2.66, 5.06], "Sc102": [4.91, 6.43, 9.08], "Sc103": [1.19, 1.01, 6.7], "Sc104": [0.64, 1.52, 3.17], "Y105": [0.17, 8.96, 2.16]}}, {"charge": "0", "unpaired_electrons": 0, "lowest_of_the_charges_tried_at_fermi_levels": "above 0.63 eV and below 4.99 eV", "formation_energy_in_r2scan_ev": -0.11, "bonds_of_the_added_Y": "O at 2.13, O at 2.15, O at 2.33, O at 2.35, O at 2.42, O at 2.51 Å", "unpaired_electrons_tried_in_either_method": [0], "starts": {"HSE06": 3, "r²SCAN": 9}, "largest_force_ev_per_angstrom": 0.021, "relaxed_positions_of_atoms_that_moved_over_0.15_angstrom": {"O2": [1.58, 7.72, 6.43], "O5": [10.6, 0.21, 7.6], "O6": [8.21, 1.68, 1.44], "O9": [8.71, 3.75, 8.79], "O10": [4.63, 5.46, 0.23], "O11": [9.48, 4.18, 0.88], "O15": [6.03, 7.98, 9.19], "O16": [0.95, 5.65, 4.35], "O18": [2.51, 1.01, 2.2], "O22": [0.66, 3.13, 1.85], "O26": [10.74, 2.61, 6.24], "O27": [9.17, 1.04, 9.78], "O28": [2.26, 2.68, 7.2], "O29": [1.02, 5.66, 10.14], "O30": [1.71, 0.35, 9.97], "O31": [2.11, 5.38, 1.99], "O33": [4.05, 7.47, 1.74], "O35": [9.31, 6.92, 3.91], "O36": [3.13, 5.07, 6.02], "O37": [6.82, 9.95, 10.78], "O38": [10.35, 9.17, 5.39], "O41": [10.88, 0.45, 1.14], "O42": [9.76, 6.8, 6.49], "O43": [10.49, 6.77, 1.54], "O47": [1.76, 0.44, 4.79], "O50": [0.09, 2.77, 9.48], "O52": [9.94, 1.15, 4.0], "O54": [9.73, 3.94, 3.61], "O56": [1.58, 8.14, 0.56], "O57": [7.15, 5.19, 3.37], "O59": [8.57, 4.48, 6.27], "Sc64": [2.36, 9.32, 9.22], "Sc65": [-0.3, 10.54, 9.94], "Sc66": [5.38, 8.94, 1.06], "Sc67": [8.96, 10.05, 4.39], "Sc74": [1.33, 4.08, 5.69], "Sc77": [2.79, 6.73, 3.39], "Sc78": [10.31, 2.39, 0.24], "Sc79": [8.8, -0.09, 0.76], "Sc84": [1.67, 3.93, 9.22], "Sc88": [2.81, 6.47, 0.36], "Sc89": [10.04, 8.71, 7.28], "Sc92": [9.11, 2.71, 5.06], "Sc93": [2.59, 9.25, 5.52], "Sc98": [9.87, 5.24, 7.7], "Sc99": [8.54, 7.37, 2.19], "Sc100": [8.07, 6.05, 5.11], "Sc103": [1.21, 1.02, 6.71], "Sc104": [0.67, 1.54, 3.16], "Y105": [0.37, 9.03, 2.07]}}, {"charge": "−1", "unpaired_electrons": 1, "carriers": "some trapped elsewhere in the film", "lowest_of_the_charges_tried_at_fermi_levels": "above 4.99 eV", "formation_energy_in_r2scan_ev": 3.98, "correction_included_in_hse06_ev": -0.01, "bonds_of_the_added_Y": "O at 2.18, O at 2.19, O at 2.35, O at 2.41, O at 2.43, O at 2.55 Å", "atoms_with_most_spin": [{"atom": "Sc104", "spin": 0.46, "from_the_added_atom_angstrom": 3.2, "bonds": "O at 2.05, O at 2.16, O at 2.19, O at 2.28, O at 2.29, O at 2.31 Å"}, {"atom": "Y105", "spin": 0.22}], "unpaired_electrons_tried_in_either_method": [1], "starts": {"HSE06": 2, "r²SCAN": 9}, "largest_force_ev_per_angstrom": 0.016, "relaxed_positions_of_atoms_that_moved_over_0.15_angstrom": {"O2": [1.6, 7.7, 6.44], "O6": [8.2, 1.69, 1.43], "O9": [8.72, 3.76, 8.81], "O10": [4.63, 5.46, 0.24], "O11": [9.47, 4.18, 0.89], "O15": [6.02, 7.98, 9.2], "O16": [0.93, 5.63, 4.37], "O22": [0.63, 3.1, 1.85], "O25": [2.38, 10.12, 7.43], "O26": [10.75, 2.6, 6.24], "O27": [9.09, 1.04, 9.72], "O28": [2.27, 2.67, 7.26], "O29": [1.0, 5.66, 10.15], "O30": [1.72, 0.35, 9.97], "O31": [2.12, 5.36, 2.01], "O33": [4.05, 7.46, 1.74], "O35": [9.28, 7.06, 3.97], "O36": [3.13, 5.06, 6.04], "O37": [6.81, 9.94, 10.77], "O38": [10.41, 9.18, 5.44], "O41": [10.84, 0.46, 0.98], "O42": [9.79, 6.8, 6.52], "O43": [10.46, 6.75, 1.58], "O47": [1.81, 0.44, 4.87], "O50": [0.09, 2.74, 9.48], "O52": [9.87, 1.17, 4.01], "O54": [9.7, 4.0, 3.63], "O56": [1.6, 8.12, 0.59], "O57": [7.17, 5.22, 3.37], "O58": [2.07, 2.93, 4.09], "O59": [8.57, 4.5, 6.29], "Sc64": [2.34, 9.29, 9.25], "Sc65": [-0.32, 10.58, 9.98], "Sc66": [5.37, 8.94, 1.06], "Sc67": [9.03, 10.0, 4.38], "Sc74": [1.33, 4.06, 5.68], "Sc77": [2.81, 6.74, 3.38], "Sc78": [10.29, 2.39, 0.25], "Sc79": [8.78, -0.08, 0.73], "Sc84": [1.66, 3.91, 9.22], "Sc88": [2.8, 6.45, 0.37], "Sc89": [10.05, 8.71, 7.31], "Sc92": [9.11, 2.72, 5.06], "Sc93": [2.6, 9.24, 5.54], "Sc98": [9.89, 5.25, 7.73], "Sc99": [8.54, 7.38, 2.19], "Sc100": [8.09, 6.07, 5.12], "Sc103": [1.24, 1.0, 6.76], "Sc104": [0.62, 1.4, 3.18], "Y105": [0.35, 9.09, 2.11]}}]}